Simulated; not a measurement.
{"formula": "ScTaO4", "space_group": "P2/c", "property": "lattice thermal conductivity", "of": {"temperature_K": 600}, "method": {"name": "the phonons' Boltzmann equation with three-phonon, four-phonon and isotope scattering, and wave-like tunnelling between branches, on forces from r²SCAN", "program": "The DFT code, phono3py 4.13 and FourPhonon 1.3, with our own scripts for the force constants", "known_error": "In our test of r²SCAN near 300 K on 44 crystals that are bonded in three dimensions, it lay typically 13% above single crystals' measured values and 50% above polycrystals', and one in ten was off by a factor of 2."}, "notes": ["The crystal is taken as perfectly ordered, and any mixing of its elements on one kind of site, as in a solid solution, would usually lower the conductivity, and greatly if their masses differ widely.", "The conductivity is a mean over directions, for the perfect lattice as it is at 0 K, whether or not that survives to this temperature.", "The force constants were fitted to the forces in 118 randomly displaced supercells, with Born charges found by perturbation theory with r²SCAN.", "The strongest bonds set the cubic forces' share, which says little of a loosely held atom.", "The carriers' medians are weighted by the heat that each mode carries, and that of the free path needn't be the product of the other two. These medians follow whichever modes still carry the heat, so more scattering can raise them.", "Branches are counted from the lowest at each wavevector.", "The phonons' mesh has 729 wavevectors, and a listed mode's share of the heat is that of all its equivalent wavevectors together. The modes nearest Γ also stand for the longer waves that the mesh misses, so their shares, and those of the lowest frequencies, depend on the mesh.", "Tunnelling between branches is in the conductivity, and is left out of the shares of the heat and of the medians. Tunnelling isn't calculated again for any figure in grains, with one isotope or without four-phonon scattering.", "The grains' walls are taken to scatter every phonon.", "Wavevectors q are in the reciprocal axes of the conventional cell.", "The values leave out spin–orbit coupling.", "The remaining notes are on the crystal's structure and ground state.", "In a wide-gap oxide of Ti, V, Nb, Ta, Mo or W, the gap in r²SCAN is typically 0 to 15% below the measured edge of absorption, by our tests."], "caution": "The crystal's structure or ground state is in some doubt; see the notes after the results.", "values": {"conductivity_W_per_m_K": 4.7, "conductivity_by_axis_W_per_m_K": {"a": 4.8, "b": 3.4, "c": 5.8}, "isotopically_pure_conductivity_W_per_m_K": 4.7, "conductivity_in_100_nm_grains_W_per_m_K": 3.7, "lattice_thermal_diffusivity_mm2_per_s": 1.4, "isochoric_heat_capacity_MJ_per_m3_K": 3.27, "heat_carriers": {"median_free_path_nm": 16, "median_speed_km_per_s": 2.9, "median_lifetime_ps": 5.3, "percent_of_heat_capacity_that_carries_half_the_heat": 1.0}, "frequency_below_which_heat_is_carried_cm-1": {"50%": 74, "90%": 305}, "percent_of_heat_by_frequency_cm-1": {"0 to 50": 28, "50 to 100": 37, "100 to 150": 10, "150 to 200": 7, "200 to 250": 5, "250 to 300": 3, "300 to 350": 2, "350 to 400": 2, "400 to 450": 1, "450 to 500": 1, "over 500": 4}, "percent_of_heat_by_branch": {"1": 22, "2": 25, "3": 22, "4": 4, "5": 2, "6": 4, "7 to 36": 21}, "modes_that_carry_the_most_heat": [{"branch": 3, "at": "q = (1/9, 0, 0)", "equivalent_wavevectors": 2, "frequency_cm-1": 50, "speed_km_per_s": 6.3, "lifetime_ps": 20, "percent_of_heat": 3.1}, {"branch": 3, "at": "q = (0, 0, 1/9)", "equivalent_wavevectors": 2, "frequency_cm-1": 49, "speed_km_per_s": 6.5, "lifetime_ps": 17, "percent_of_heat": 2.8}, {"branch": 3, "at": "q = (0, 1/9, 0)", "equivalent_wavevectors": 2, "frequency_cm-1": 40, "speed_km_per_s": 6.0, "lifetime_ps": 20, "percent_of_heat": 2.3}, {"branch": 2, "at": "q = (0, 0, 1/9)", "equivalent_wavevectors": 2, "frequency_cm-1": 27, "speed_km_per_s": 3.8, "lifetime_ps": 40, "percent_of_heat": 2.2}, {"branch": 2, "at": "q = (1/9, 1/9, 0)", "equivalent_wavevectors": 4, "frequency_cm-1": 36, "speed_km_per_s": 3.9, "lifetime_ps": 20, "percent_of_heat": 2.0}, {"branch": 2, "at": "q = (1/9, 0, 0)", "equivalent_wavevectors": 2, "frequency_cm-1": 29, "speed_km_per_s": 3.7, "lifetime_ps": 33, "percent_of_heat": 1.8}, {"branch": 1, "at": "q = (1/9, 1/9, 0)", "equivalent_wavevectors": 4, "frequency_cm-1": 30, "speed_km_per_s": 2.9, "lifetime_ps": 34, "percent_of_heat": 1.8}, {"branch": 3, "at": "q = (0, 1/9, 1/9)", "equivalent_wavevectors": 4, "frequency_cm-1": 60, "speed_km_per_s": 5.7, "lifetime_ps": 8.5, "percent_of_heat": 1.7}], "heat_capacity_weighted_anharmonic_linewidth_percent_of_frequency": 3.7, "cubic_forces_at_classical_thermal_displacements_percent_of_harmonic": 20, "four_phonon_percent_of_heat_carrying_phonons_scattering": 7, "tunnelling_percent_of_conductivity": 14}, "structure": {"cell": {"a": 4.807, "b": 5.69, "c": 5.11, "beta": 91.42}, "sites": [["Sc", "2e", 0, 0.1771, 0.25], ["Ta", "2f", 0.5, 0.6778, 0.25], ["O", "4g", 0.2358, 0.1159, 0.5944], ["O", "4g", 0.2824, 0.3932, 0.0646]], "relaxed_in": "r²SCAN", "starting_structure": "a calculated one from the Materials Project"}, "ground_state": {"method": "r²SCAN", "program": "dft", "energy_above_hull_meV_per_atom": 0, "magnetic_order": "none"}, "notes_on_the_results": {"notes": ["The conductivity would be 6% higher without four-phonon scattering, and unchanged in the relaxation-time approximation.", "Our own correction for the longest sound waves, which phono3py's mesh samples poorly, gives 12% of the conductivity.", "A separate calculation of its harmonic spectrum, by frozen waves, found no imaginary mode at its own wavevectors.", "The remaining notes are on the crystal's structure and ground state.", "Learned potentials relaxed some other structures of this formula and put them higher, and DFT didn't calculate them, so one may still be lower."]}, "run_times": {"this_property": ["Drawing of randomly displaced supercells: 2 s on 4 vCPUs (Intel Xeon).", "r²SCAN single point, 36 runs: from 7 s (48 atoms, 12 k-points) to 42 s (60 atoms, 2×2×2 k-mesh) on 16 vCPUs, summing to 8.1 min.", "r²SCAN single point, 86 runs: from 8 s (36 atoms, 2×2×2 k-mesh) to 69 s (60 atoms, 6 k-points) on 4 vCPUs, summing to 27 min.", "r²SCAN DFPT permittivity and Born charges with their ground state (12 atoms, 72 k-points, 288-point k-mesh for the field's response in a reduced basis): 53 s on 16 vCPUs (AMD EPYC).", "phono3py and FourPhonon, phonon Boltzmann transport with three-phonon scattering and randomly sampled four-phonon processes, after a fit of force constants to given forces (12 atoms, 729 three-phonon q-points): 6.9 min on 16 vCPUs (Intel Xeon).", "Together these used 6.1 vCPU-hours."]}}